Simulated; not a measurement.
{"formula": "Ca2MnPd4As3", "space_group": "P-4m2", "property": "relaxed structure and formation energy", "method": {"name": "r²SCAN", "program": "dft", "known_error": "On magnetic metals in our tests, it missed measured formation enthalpies by 0.08 eV per atom and volumes by 2% on average. Its competing phases and elements may have used any of our builds. Put on one zero, their energies agreed within 0.13 meV per atom in nine of ten, but about one magnetic run in fifty ended in another state."}, "notes": ["A learned potential took the relaxation's first steps, and DFT finished it. No distortion of lower symmetry was looked for, except any that an order of spins or orbitals brings, so the crystal may be unstable against one.", "The hull is built from a list of measured and predicted phases of these elements, in the same method. Most of those were relaxed by a learned potential and then loosely by DFT, which in a few left the potential's cell as it was.", "In our tests the cohesive energies of 22 transition metals missed by 0.4 eV per atom on average, and a compound carries its elements' errors in proportion.", "The states at the Fermi level are averaged over about 0.1 eV.", "A label such as Pd1 counts that element's sites, in the structure's order.", "Our list of phases has no other structure of this formula, so none was compared.", "r²SCAN can give a metal moments that are too large, or that the real one lacks, and can choose the wrong order."], "values": {"formation_energy_eV_per_atom": -0.77, "energy_above_hull_meV_per_atom": 79, "cohesive_energy_eV_per_atom": 4.01, "band_gap_eV": 0.0, "states_at_fermi_level_per_eV_per_atom": 0.5, "unenhanced_sommerfeld_coefficient_mJ_per_K2_per_mol_of_atoms": 1.17, "density_g_per_cm3": 6.93, "volume_Å3_per_atom": 18.82, "magnetic_order": "antiferromagnetic", "kind_of_order_is_decided_in_this_method": true, "net_moment_μB_per_formula_unit": 0.0, "dimensions_of_bonding": 3, "is_polar": false, "nearest_neighbours_Å": {"Pd–As": 2.42, "Mn–Pd": 2.59, "Ca–As": 3.14}, "neighbours": {"Ca": "6 As (4 at 3.14 and 2 at 3.53 Å), 8 Pd (4 at 3.22 and 4 at 3.31 Å) and 2 Mn at 3.53 Å [CaAs₆ trigonal prism; 1 more As at 4.05 Å]", "Mn": "4 Pd at 2.59 Å and 4 As at 2.94 Å", "Pd1 and Pd2": "4 As at 2.55 Å and 4 Pd at 2.94 Å [PdAs₄ tetrahedron]", "Pd3": "3 As (1 at 2.42 and 2 at 2.59 Å) and 2 Mn at 2.59 Å [PdAs₃, flat, with angles of 107 and 127°]", "As1": "4 Pd at 2.59 Å, 4 Mn at 2.94 Å and 4 Ca at 3.53 Å", "As2": "5 Pd (1 at 2.42 and 4 at 2.55 Å) and 4 Ca at 3.14 Å"}, "lowest_mixture_of_other_formulas": [{"formula": "Ca3Pd4As4", "space_group": "Pmmm", "share_of_atoms": 0.55, "formation_energy_eV_per_atom": -0.964, "structure_is_by_analogy": true}, {"formula": "CaPd3As2", "space_group": "C2/m", "share_of_atoms": 0.24, "formation_energy_eV_per_atom": -0.775, "structure_is_from": "Alexandria"}, {"formula": "MnPd", "space_group": "P4/mmm", "share_of_atoms": 0.16, "formation_energy_eV_per_atom": -0.544, "structure_is_from": "the Materials Project"}, {"formula": "CaMn2As2", "space_group": "P-3m1", "share_of_atoms": 0.05, "formation_energy_eV_per_atom": -0.918, "structure_is_from": "the Materials Project"}], "energy_above_that_mixture_meV_per_atom": 79}, "structure": {"cell": {"a": 4.16, "c": 10.873}, "sites": [["Ca", "2g", 0, 0.5, 0.2627], ["Mn", "1a", 0, 0, 0], ["Pd", "1c", 0.5, 0.5, 0.5], ["Pd", "1d", 0, 0, 0.5], ["Pd", "2g", 0, 0.5, 0.8581], ["As", "1b", 0.5, 0.5, 0], ["As", "2g", 0, 0.5, 0.6354]], "relaxed_in": "r²SCAN", "before_relaxation": {"source": "a calculated one from the Alexandria database", "space_group": "P-4m2", "cell": {"a": 4.193, "c": 10.905}, "sites": [["Ca", "2g", 0, 0.5, 0.261], ["Mn", "1a", 0, 0, 0], ["Pd", "1c", 0.5, 0.5, 0.5], ["Pd", "1d", 0, 0, 0.5], ["Pd", "2g", 0, 0.5, 0.8593], ["As", "1b", 0.5, 0.5, 0], ["As", "2g", 0, 0.5, 0.6353]]}}, "notes_on_the_results": {"notes": ["Through its 6 As, Ca shares faces with 2 Ca, edges with 2 Ca, 2 Mn and 9 Pd, and corners with 8 Ca (Ca–As–Ca 131 to 139°), 4 Mn and 10 Pd. Through its 4 As, Mn shares edges with 4 Ca, 4 Mn and 4 Pd, and corners with 8 Ca, 4 Mn (Mn–As–Mn 180°) and 8 Pd. Through their 4 As, Pd1 and Pd2 each share edges with 4 Ca and 4 Pd, and corners with 8 Ca and 8 Pd (Pd–As–Pd 109 to 125°). Through its 3 As, Pd3 shares edges with 5 Ca and 2 Mn, and corners with 2 Ca, 4 Mn and 10 Pd (Pd–As–Pd 107 to 125°).", "The formation energy is relative to fcc Ca, antiferromagnetic δ-Mn (lower in r²SCAN than its usual form), fcc Pd (ferromagnetic in r²SCAN, unlike the real metal; the moments lower that metal by about 10 meV per Pd atom) and black As (not its usual form)."]}, "run_times": {"relaxation_and_ground_state": ["The learned potential PET-OMat, first guess at the structure, which DFT may not use (10 atoms): 8 s on 4 vCPUs (AMD EPYC).", "r²SCAN single point, 3 runs (10 atoms, spin-polarised): from 21 s (64 k-points) to 71 s (432 k-points) on 4 vCPUs (Intel Xeon), summing to 2.0 min.", "r²SCAN single point, 9 runs (spin-polarised): from 12 s (20 atoms, 128 k-points, light settings) to 2.2 min (40 atoms, 64 k-points, light settings) on 16 vCPUs, summing to 8.3 min.", "r²SCAN relaxation, 3 runs (10 atoms, spin-polarised, 4 steps): from 10 s (196 k-points) to 37 s (576 k-points) on 16 vCPUs, summing to 59 s.", "r²SCAN single point with band energies (20 atoms, 288 k-points, bands at 65 k-points, spin-polarised): 2.0 min on 16 vCPUs (Intel Xeon).", "Together these used 3.1 vCPU-hours."]}}